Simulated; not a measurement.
{"formula": "Sr2Pt3AgIn4", "space_group": "P-4m2", "property": "electric field gradients and quadrupole couplings", "method": {"name": "r²SCAN", "program": "dft", "known_error": "These runs use's own PAW data, which differ from the ground state's."}, "notes": ["The gradients are for atoms at rest. Vzz is the tensor's principal value of largest size. A coupling is the size of eQVzz/h, for the isotope's tabulated quadrupole moment Q (Stone, IAEA, INDC(NDS)-0833, 2021). A site's number counts its element's sites in the structure's order.", "Spin–orbit coupling is left out, which can move the gradients at and beside Pt and In. In our tests it moved some heavy elements' by next to nothing, and Bi's in Bi₂Se₃ by over half."], "caution": "Some of these results are doubtful; see the notes after them.", "structure": {"cell": {"a": 4.718, "c": 10.708}, "sites": [["Sr", "2g", 0, 0.5, 0.244], ["Pt", "1a", 0, 0, 0], ["Pt", "2g", 0, 0.5, 0.628], ["Ag", "1b", 0.5, 0.5, 0], ["In", "1c", 0.5, 0.5, 0.5], ["In", "1d", 0, 0, 0.5], ["In", "2g", 0, 0.5, 0.8743]], "relaxed_in": "r²SCAN", "starting_structure": "a calculated one from the Alexandria database"}, "values": {"sites": {"Sr": {"Vzz_1e21_V_per_m2": 1.61, "asymmetry": 0.75, "isotope": "87Sr", "quadrupole_coupling_size_MHz": 11.9, "highest_NQR_line_MHz": 1.89}, "Pt1": {"Vzz_1e21_V_per_m2": 12.6, "asymmetry": 0.0, "Vzz_axis": "along c"}, "Pt2": {"Vzz_1e21_V_per_m2": -3.62, "asymmetry": 0.16, "Vzz_axis": "along c (towards a neighbouring In)"}, "Ag": {"Vzz_1e21_V_per_m2": 7.32, "asymmetry": 0.0}, "In1": {"Vzz_1e21_V_per_m2": 2.13, "asymmetry": 0.0, "isotope": "115In", "quadrupole_coupling_size_MHz": 39.7, "highest_NQR_line_MHz": 6.62}, "In2": {"Vzz_1e21_V_per_m2": 0.87, "asymmetry": 0.0, "isotope": "115In", "quadrupole_coupling_size_MHz": 16.2, "highest_NQR_line_MHz": 2.7}, "In3": {"Vzz_1e21_V_per_m2": 6.97, "asymmetry": 0.72, "isotope": "115In", "quadrupole_coupling_size_MHz": 130, "highest_NQR_line_MHz": 20.8}}}, "ground_state": {"method": "r²SCAN", "program": "dft", "energy_above_hull_meV_per_atom": 40, "magnetic_order": "none"}, "notes_on_the_results": {"notes": ["At Pt2, a coarser mesh of k-points changes the gradient by 7%.", "By Löwdin's projections in the DFT code, Pt1's d orbitals hold 9.17 electrons, and dxy + dx²−y² − (dxz + dyz)/2 − dz² is −0.04, with z along the axis of Vzz; Pt2's d orbitals hold 9.14 electrons, and dxy + dx²−y² − (dxz + dyz)/2 − dz² is +0.01, with z along the axis of Vzz. These counts move charge from anions to cations, so they compare only between sites with like neighbours, and to about 0.03 electron. A positive imbalance makes Vzz more positive, but uneven p orbitals, which aren't counted, often outweigh it.", "The gradient at Pt1 and Pt2 is what is left of large parts that cancel.", "At Sr, Ag, In1, In2 and In3, a coarser mesh of k-points may change the gradient by up to a quarter, or by 0.04 × 10²¹ V/m² where it is small.", "We haven't compared a gradient at Pt1 and Pt2 with measurement, so the known error doesn't cover it."]}, "run_times": {"this_property": ["r²SCAN single point with electric field gradients (10 atoms, 1,620 k-points): 3.1 min on 4 vCPUs (Intel Xeon).", "r²SCAN single point with electric field gradients on a coarser k-mesh as a check (10 atoms, 768 k-points): 57 s on 4 vCPUs (Intel Xeon).", "r²SCAN single point (10 atoms, 384 k-points): 36 s on 4 vCPUs (AMD EPYC).", "Together these used 19 vCPU-minutes."]}}